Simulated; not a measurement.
{"material": "amorphous Si₅₄Y₂₆Mg₂₀ oxide", "family": "silicate glasses and oxynitrides", "design": {"base": "Si", "second": "Mg", "second_percent": 20, "third": "Y", "third_percent": 26, "fourth": null, "fourth_percent": 0, "nitrogen": 0}, "nominal_atomic_percent": {"Mg": 7.49, "O": 62.55, "Si": 20.22, "Y": 9.74}, "method": "One cell of this glass, which learned potentials quenched from the melt and DFT then relaxed. One cell's values scatter about the glass's. Springs kept the hot anions from pairing. So fast a quench leaves more disorder than a real glass has, and the composition may really crystallise or unmix. VASP then calculated the cells in r²SCAN+rVV10 at one k-point, without spin. A cell counts as relaxed if no force is over 0.15 eV/Å. A learned potential proposes how the ions follow a strain or a field, and directions in which it slides are pinned. That can leave one cell's modulus a fifth too high. The moduli are Voigt's averages, an upper bound. Neighbours are counted within 1.32 times the cation's usual distance to its three nearest anions, and their means are over the cations. The mean bond length averages each kind of bond's median. The formation energy is from the elements' crystals and molecules, whose runs had their own cutoff and k-meshes, with no correction. The electrons' responses are plain r²SCAN's. The spectrum is of independent electrons on a finer mesh, with the empty bands raised by HSE06's shift. Tauc's line is fitted where α is 30,000 to 200,000 per cm, and no gap is given where it ends well below the cells' lowest transitions. The index is at 633 nm, from ε∞ in a finite field, with that spectrum's dispersion.", "check_against_measurements": {"summary": "Against measurements on dense films and bulk glasses of oxides and oxynitrides, this method's mean error, and its root-mean-square error in a change, were: density 1% low and 5% (45 cases); Young's modulus 18% low and 21% (29 cases); index 1% high and 3% (34 cases); dielectric constant κ 3% low and 37% (76 cases); Tauc gap 13% low and 23% (31 cases, and 1 with no value). Over amorphous materials of all sorts, they were 1% high and 2% for 50 bond lengths, and 1% high and 13% for 53 coordination numbers. No formation energy or thermal conductivity was compared.", "properties": {"density": {"bar": "met", "least_change_taken_as_resolved": "12%"}, "Young's modulus": {"bar": "missed, with an error in a change of 21% (23% among films), against a bar of 11% and 64% for predicting no change", "least_change_taken_as_resolved": "26%"}, "refractive index": {"bar": "missed, with an error in a change of 4.1% among films, against a bar of 3.5% and 19% for predicting no change", "least_change_taken_as_resolved": "7%"}, "dielectric constant κ": {"bar": "missed, with an error in a change of 37% (45% among films), against a bar of 15% and 90% for predicting no change", "least_change_taken_as_resolved": "57%"}, "Tauc gap": {"bar": "missed, with an error in a change of 23%, against a bar of 9% and 39% for predicting no change", "least_change_taken_as_resolved": "26%"}, "mean bond length": {"bar": "missed, with an error in a change of 2.7% among films, against a bar of 2% and 22% for predicting no change", "least_change_taken_as_resolved": "4%"}, "mean coordination number": {"bar": "missed, with an error in a change of 13% (15% among films), against a bar of 10% and 69% for predicting no change", "least_change_taken_as_resolved": "17%"}}}, "atoms_in_the_cell": {"Mg": 8, "O": 65, "Si": 21, "Y": 10}, "density_g_per_cm3": 3.381, "youngs_modulus_gpa": 88.565, "mean_coordination": 4.923, "mean_bond_length_angstrom": 1.964, "formation_energy_ev_per_atom": -3.214, "bulk_modulus_gpa": 66.201, "shear_modulus_gpa": 34.676, "failures": [], "structure_from_the_learned_potential": {"cubic_cell_side_angstrom": 11.04, "positions_angstrom": {"Mg": [[8.46, 10.746, 8.413], [0.454, 9.397, 5.814], [4.481, 4.993, 5.739], [10.354, 1.987, 6.388], [2.629, 8.779, 3.241], [8.368, 5.162, 6.399], [8.614, 8.269, 5.993], [1.376, 5.131, 2.419]], "O": [[6.104, 9.07, 6.965], [9.509, 6.622, 5.686], [0.215, 5.145, 7.554], [5.868, 11.015, 1.485], [0.379, 6.104, 1.015], [0.234, 3.346, 2.438], [7.382, 8.592, 2.366], [8.691, 0.643, 6.721], [6.46, 2.132, 4.976], [8.11, 1.718, 9.147], [9.509, 1.385, 4.502], [2.544, 6.848, 3.459], [9.339, 3.991, 9.899], [4.326, 3.271, 6.832], [5.607, 0.494, 6.606], [0.708, 0.488, 6.231], [1.472, 7.665, 5.815], [2.488, 5.31, 5.72], [10.695, 1.988, 8.472], [7.052, 3.666, 2.939], [4.373, 2.908, 0.228], [9.657, 6.684, 3.075], [2.295, 7.271, 9.712], [10.588, 7.488, 9.463], [9.448, 7.92, 0.918], [2.996, 4.299, 1.893], [1.632, 3.107, 6.591], [8.25, 2.538, 0.799], [6.906, 4.725, 0.028], [7.325, 10.767, 4.648], [0.845, 9.218, 7.817], [3.761, 8.547, 0.321], [0.532, 5.583, 4.258], [8.345, 10.16, 0.43], [4.715, 7.565, 8.989], [6.328, 10.805, 8.968], [4.86, 0.319, 3.92], [1.964, 9.992, 4.609], [3.337, 10.441, 1.961], [6.786, 7.821, 4.861], [10.322, 10.277, 9.506], [7.085, 7.834, 10.786], [10.724, 0.848, 1.788], [2.662, 5.175, 8.19], [6.648, 4.457, 5.702], [3.785, 9.987, 7.887], [7.17, 6.728, 7.21], [2.079, 1.859, 1.227], [4.94, 8.939, 3.185], [6.042, 4.201, 8.607], [3.133, 1.153, 5.702], [9.146, 8.971, 7.731], [2.967, 1.774, 8.379], [1.386, 8.966, 1.61], [4.765, 4.102, 3.998], [1.418, 1.423, 3.757], [9.282, 4.36, 4.544], [1.825, 10.46, 10.626], [2.039, 3.876, 10.504], [9.109, 5.056, 1.225], [4.452, 5.881, 10.823], [5.804, 6.482, 2.754], [8.834, 3.429, 7.334], [4.592, 6.943, 6.232], [9.66, 9.712, 5.105]], "Si": [[9.934, 6.452, 1.5], [1.819, 0.501, 5.0], [1.799, 6.481, 4.805], [9.319, 2.773, 8.773], [6.235, 7.891, 3.27], [8.334, 4.049, 0.199], [3.804, 7.284, 10.317], [2.827, 3.204, 0.722], [4.856, 10.476, 2.552], [2.589, 9.614, 0.722], [8.852, 0.071, 5.199], [9.956, 5.804, 4.397], [10.475, 8.831, 8.641], [1.632, 4.69, 7.03], [5.999, 0.58, 5.007], [6.063, 7.559, 6.355], [5.36, 10.301, 7.751], [3.055, 2.277, 6.838], [6.258, 3.655, 4.326], [0.858, 1.847, 2.293], [7.913, 8.62, 0.826]], "Y": [[9.155, 2.84, 2.911], [6.661, 2.665, 7.28], [6.474, 6.259, 9.444], [1.274, 0.309, 8.65], [10.687, 10.025, 0.667], [3.996, 3.795, 9.245], [0.768, 5.68, 9.746], [6.995, 0.821, 10.987], [5.225, 4.727, 1.734], [2.917, 7.954, 7.629]]}}, "structure_relaxed_by_dft": {"cubic_cell_side_angstrom": 11.005, "positions_angstrom": {"Mg": [[8.425, 10.716, 8.409], [0.447, 9.36, 5.787], [4.481, 4.972, 5.719], [10.311, 1.978, 6.364], [2.613, 8.743, 3.224], [8.359, 5.15, 6.402], [8.578, 8.238, 5.969], [1.389, 5.098, 2.391]], "O": [[6.056, 9.051, 6.96], [9.492, 6.606, 5.677], [0.195, 5.126, 7.521], [5.852, 10.986, 1.494], [0.384, 6.094, 1.013], [0.249, 3.347, 2.404], [7.367, 8.599, 2.378], [8.645, 0.627, 6.705], [6.459, 2.129, 4.966], [8.089, 1.722, 9.122], [9.479, 1.368, 4.486], [2.562, 6.811, 3.42], [9.323, 3.999, 9.862], [4.324, 3.268, 6.812], [5.569, 0.501, 6.589], [0.693, 0.477, 6.211], [1.469, 7.635, 5.77], [2.484, 5.279, 5.688], [10.684, 1.978, 8.455], [7.046, 3.658, 2.921], [4.384, 2.865, 0.2], [9.615, 6.67, 3.074], [2.275, 7.249, 9.7], [10.526, 7.444, 9.435], [9.413, 7.915, 0.919], [3.012, 4.255, 1.884], [1.631, 3.092, 6.575], [8.243, 2.532, 0.79], [6.879, 4.709, 0.023], [7.284, 10.716, 4.632], [0.831, 9.158, 7.783], [3.762, 8.51, 0.34], [0.537, 5.562, 4.219], [8.305, 10.149, 0.406], [4.697, 7.543, 8.957], [6.265, 10.807, 8.953], [4.824, 0.351, 3.908], [1.957, 9.959, 4.584], [3.313, 10.403, 1.96], [6.765, 7.806, 4.859], [10.292, 10.242, 9.47], [7.036, 7.811, 10.777], [10.68, 0.851, 1.792], [2.648, 5.187, 8.155], [6.638, 4.455, 5.688], [3.727, 9.965, 7.873], [7.15, 6.715, 7.195], [2.088, 1.822, 1.215], [4.921, 8.92, 3.2], [6.053, 4.188, 8.572], [3.125, 1.135, 5.698], [9.092, 8.943, 7.704], [2.975, 1.777, 8.371], [1.368, 8.928, 1.602], [4.755, 4.079, 3.982], [1.421, 1.442, 3.752], [9.268, 4.33, 4.537], [1.828, 10.418, 10.577], [2.041, 3.858, 10.471], [9.082, 5.053, 1.221], [4.432, 5.843, 10.779], [5.803, 6.466, 2.748], [8.825, 3.406, 7.302], [4.565, 6.917, 6.21], [9.625, 9.667, 5.068]], "Si": [[9.903, 6.45, 1.498], [1.809, 0.501, 4.984], [1.809, 6.449, 4.766], [9.31, 2.766, 8.749], [6.221, 7.88, 3.269], [8.313, 4.045, 0.196], [3.791, 7.257, 10.289], [2.84, 3.163, 0.708], [4.828, 10.453, 2.555], [2.577, 9.576, 0.718], [8.813, 0.059, 5.18], [9.929, 5.781, 4.387], [10.426, 8.793, 8.612], [1.62, 4.678, 7.0], [5.969, 0.583, 4.995], [6.032, 7.542, 6.348], [5.306, 10.284, 7.737], [3.058, 2.267, 6.826], [6.255, 3.647, 4.312], [0.866, 1.84, 2.28], [7.879, 8.617, 0.831]], "Y": [[9.139, 2.818, 2.894], [6.658, 2.634, 7.263], [6.469, 6.252, 9.412], [1.291, 0.293, 8.609], [10.645, 10.003, 0.663], [4.001, 3.813, 9.211], [0.747, 5.645, 9.727], [6.937, 0.853, 10.949], [5.222, 4.713, 1.727], [2.885, 7.91, 7.603]]}}, "run_times": ["melt and quench on the learned potential PET-MAD-S 1.6 (with VASP's single points, to correct its pressure), 6 runs (99 to 104 atoms): 5,531 to 14,059 s each on 4 vCPUs (AMD EPYC).", "r²SCAN+rVV10 relaxation in VASP, 6 runs (99 to 104 atoms): 441 to 706 s each on 16 vCPUs (AMD EPYC, Intel Xeon).", "r²SCAN response to a field in VASP, 4 runs (99 to 104 atoms): 1,438 to 1,823 s each on 16 vCPUs (AMD EPYC).", "r²SCAN+rVV10 force constants in VASP, 4 runs (99 to 104 atoms): 490 to 1,297 s each on 16 vCPUs (AMD EPYC, Intel Xeon).", "r²SCAN+rVV10 elastic constants in VASP, 6 runs (99 to 104 atoms): 788 to 1,191 s each on 16 vCPUs (AMD EPYC, Intel Xeon).", "HSE06 levels in VASP, 4 runs (99 to 104 atoms): 170 to 286 s each on 16 vCPUs (AMD EPYC).", "r²SCAN optical spectrum in VASP, 4 runs (99 to 104 atoms): 495 to 800 s each on 16 vCPUs (AMD EPYC)."]}